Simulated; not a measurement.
{"formula": "Ni(NH3)2Br2", "space_group": "C2/m", "property": "orbital make-up of the electronic states", "method": {"name": "r²SCAN+U+rVV10 (U = 2.4 eV on Ni), with Löwdin's projections of the states", "program": "our DFT code", "known_error": "In our tests on eleven compounds of Cr to Ni, VASP's U, which acts on other orbitals than our DFT code's, gave the d states 1 to 9 points more of the valence edge, in one made the lowest empty state another band's, and moved the d states' centre up by up to 0.4 eV and the anion's p down by up to 0.6 in the five where those were compared, while another choice of orbitals often changes a share by 10 to 60% of itself."}, "notes": ["Our DFT code projects the states on free atoms' orbitals, made orthogonal by Löwdin's method, and our own script averages over energy, so counts and shares are approximate.", "A shell's centre is the mean energy of the middle 80% of its filled states, over all its element's atoms, and its marks are the means around their 10% and 90% points. Its count includes its share of the bonds, so a formally empty shell has one too.", "What a shell has below the lowest energy that is counted, as in the 2s bands of N, O and F, is left out, so its count can be short.", "Energies are from the valence-band top, and states are counted down to −12 eV. A shell may have gaps between its marks, so its centre is a mean and needn't be a level. Weight in a distant band can pull a mark far out, and the centre too.", "The U lowers the filled states of the shell that it acts on and raises the empty ones, so these figures depend on its size.", "The shares of the highest filled and the lowest empty state are means over any states that are degenerate with them. Those within 0.3 eV can differ, since a flatter band nearby can outweigh that state.", "The rest of the states lies in shells that aren't named, such as most elements' outer s, or in no orbital, as between the atoms. Most metals' empty p shells aren't projected on, so their neighbours' counts and shares take in part of that weight.", "These states are calculated without spin–orbit coupling, which would split Br 4p.", "The remaining notes are on the crystal's structure and ground state.", "In our tests on oxides of divalent Mn or Ni, the gap in r²SCAN with a U was mostly too narrow, by up to 1.8 eV.", "r²SCAN+U+rVV10 can choose the wrong magnetic order, or give one to a crystal that really has none."], "caution": "The crystal's structure or ground state is in some doubt; see the notes after the results.", "structure": {"cell": {"a": 8.286, "b": 8.116, "c": 3.833, "beta": 91.07}, "sites": [["Ni", "2a", 0, 0, 0], ["N", "4i", 0.2452, 0, 0.0048], ["H", "4i", 0.2922, 0, 0.7617], ["H", "8j", 0.207, 0.3995, 0.8709], ["Br", "4h", 0, 0.2238, 0.5]], "relaxed_in": "r²SCAN+U+rVV10 (U = 2.4 eV on Ni)", "starting_structure": "a calculated one from the Alexandria database"}, "values": {"filled_shells": {"Ni 3d": {"electrons_per_atom": 8.3, "centre_eV": -3.0, "lower_mark_eV": -5.1, "upper_mark_eV": -1.5}, "N 2p": {"electrons_per_atom": 4.3, "centre_eV": -5.7, "lower_mark_eV": -7.1, "upper_mark_eV": -2.3}, "H 1s": {"electrons_per_atom": 0.5, "centre_eV": -6.85, "lower_mark_eV": -7.2, "upper_mark_eV": -4.9}, "Br 4p": {"electrons_per_atom": 5.6, "centre_eV": -1.47, "lower_mark_eV": -3.3, "upper_mark_eV": -0.5}}, "shares_within_0.3_eV_of_the_valence_band_top_percent": {"Br 4p": 50, "N 2p": 25, "Ni 3d": 19, "H 1s": 1, "the rest": 5}, "shares_within_0.3_eV_of_the_conduction_band_bottom_percent": {"Ni 3d": 84, "Br 4p": 13, "H 1s": 1, "the rest": 2}, "shares_of_the_highest_filled_state_percent": {"Br 4p": 48, "N 2p": 28, "Ni 3d": 19, "H 1s": 1, "the rest": 5}, "shares_of_the_lowest_empty_state_percent": {"Ni 3d": 85, "Br 4p": 10, "H 1s": 1, "N 2p": 1, "the rest": 3}}, "ground_state": {"method": "r²SCAN+U+rVV10", "program": "our DFT code", "energy_above_hull_meV_per_atom": 0, "magnetic_order": "antiferromagnetic"}, "notes_on_the_results": {"notes": ["The remaining notes are on the crystal's structure and ground state.", "The lowest calculated mixture of competing phases rests on the fitted energy of Ni, with which that metal's compounds are usually off by 0.1 eV for each of its atoms, and seldom by over 0.3. Alloys and other metal-rich compounds of Ni are left out in r²SCAN+U+rVV10, and one of them might lower the mixture."]}, "run_times": {"this_property": ["Our DFT code, r²SCAN+U+rVV10 single point with density of states (22 atoms, 63 k-points, 735-point k-mesh for the density of states, spin-polarised): 82 s on 16 vCPUs (Intel Xeon)."]}}